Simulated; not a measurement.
{"formula": "Cu2WS4", "space_group": "P-42m", "property": "Bader charges", "method": {"name": "r²SCAN+rVV10, with Bader's analysis of the density", "program": "our DFT code", "known_error": "In our tests on over 100 crystals, our DFT code's and VASP's mean charges of an element differed by 0.01 e in the median, and by about 0.3 e at most, in perchlorates, where our DFT code's match a calculation with all the electrons."}, "notes": ["A Bader charge is not an oxidation state: in a salt it's usually smaller, and in an alloy it also counts how the atoms share the space.", "Our own script averages the atoms' charges, and gives any maximum of the density on a bond between two like atoms of a non-metal or metalloid to those atoms.", "The values leave out spin–orbit coupling.", "The remaining notes are on the crystal's structure and ground state.", "r²SCAN+rVV10 puts Cu's and Ag's filled d levels too high, so such a compound's gap is typically 0.6 to 1.1 eV too narrow, and can close."], "caution": "The crystal's structure or ground state is in some doubt; see the notes after the results.", "values": {"mean_charges_e": {"Cu": 0.52, "W": 1.67, "S": -0.68}, "mean_basin_volumes_Å3": {"Cu": 13.3, "W": 14.2, "S": 27.4}}, "structure": {"cell": {"a": 5.384, "c": 5.188}, "sites": [["Cu", "2e", 0.5, 0, 0], ["W", "1a", 0, 0, 0], ["S", "4n", 0.2394, 0.2394, 0.2487]], "relaxed_in": "r²SCAN+rVV10", "starting_structure": "a calculated one from the Materials Project"}, "ground_state": {"method": "r²SCAN+rVV10", "program": "our DFT code", "energy_above_hull_meV_per_atom": 46, "magnetic_order": "none"}, "notes_on_the_results": {"notes": ["The remaining notes are on the crystal's structure and ground state.", "Another structure of this formula, a measured one (COD 7117863) in space group I-42m, lies 7 meV per atom below the crystal."]}, "run_times": {"this_property": ["Our DFT code, r²SCAN+rVV10 single point with Bader charges (7 atoms, 250 k-points): 16 s on 4 vCPUs (AMD EPYC)."]}}